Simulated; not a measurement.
{"formula": "BiIrTe", "space_group": "P2_13", "property": "infrared spectrum", "method": {"name": "r²SCAN, from the harmonic vibrations at Γ and the Born charges", "program": "dft", "known_error": "In our tests of r²SCAN on 200 measured infrared and Raman lines of 41 crystals, half of the frequencies were within 1.6% and nine in ten within 7%, soft ones worst, but no intensity was compared with a measurement."}, "notes": ["By symmetry, the optical modes are 3A + 3E, seen in Raman spectra alone; and 8T, seen in both Raman and infrared spectra.", "Only a few kinds of bond are examined in naming a mode's motion, so it may also stretch others.", "The lines are at their harmonic, transverse frequencies. Stability away from Γ wasn't calculated. Intensities are areas, averaged over directions and for a mole of the formula as it's written. A relative one has the largest as 100, and is null where symmetry forbids the line. Only the main shares of the kinetic energy are given.", "The values leave out spin–orbit coupling.", "The remaining notes are on the crystal's structure and ground state.", "With spin–orbit coupling a gap in r²SCAN is usually too narrow, so it needn't be nearer the real one than the gap without."], "caution": "The crystal's structure or ground state is in some doubt; see the notes after the results.", "values": {"infrared_active_lines": 8, "strongest_line_cm-1": 182, "its_intensity_km_per_mol": 312, "total_intensity_km_per_mol": 634, "highest_polar_longitudinal_frequency_cm-1": 192, "lines": [{"frequency_cm-1": 78, "symmetry": "T", "relative_intensity": 11, "raman_active": true, "kinetic_energy": "Bi 50%, Ir 27%, Te 22%"}, {"frequency_cm-1": 79, "symmetry": "A", "relative_intensity": null, "raman_active": true, "kinetic_energy": "Bi 61%, Te 23%, Ir 17%"}, {"frequency_cm-1": 93, "symmetry": "E", "relative_intensity": null, "raman_active": true, "kinetic_energy": "Bi 53%, Ir 40%"}, {"frequency_cm-1": 114, "symmetry": "T", "relative_intensity": 7, "raman_active": true, "kinetic_energy": "Bi 79%, Ir 18%"}, {"frequency_cm-1": 125, "symmetry": "A", "relative_intensity": null, "raman_active": true, "kinetic_energy": "Ir 75%, Bi 25%"}, {"frequency_cm-1": 129, "symmetry": "E", "relative_intensity": null, "raman_active": true, "kinetic_energy": "Te 43%, Bi 37%, Ir 20%", "motion": "stretches Ir–Bi"}, {"frequency_cm-1": 131, "symmetry": "T", "relative_intensity": 56, "raman_active": true, "kinetic_energy": "Ir 65%, Bi 22%", "motion": "stretches Ir–Bi and Ir–Te"}, {"frequency_cm-1": 137, "symmetry": "T", "relative_intensity": 14, "raman_active": true, "kinetic_energy": "Ir 55%, Bi 23%, Te 22%", "motion": "stretches Ir–Bi"}, {"frequency_cm-1": 151, "symmetry": "T", "relative_intensity": 14, "raman_active": true, "kinetic_energy": "Bi 52%, Ir 36%", "motion": "stretches Ir–Bi"}, {"frequency_cm-1": 158, "symmetry": "A", "relative_intensity": null, "raman_active": true, "kinetic_energy": "Te 77%"}, {"frequency_cm-1": 167, "symmetry": "T", "relative_intensity": 0, "raman_active": true, "kinetic_energy": "Te 76%, Bi 17%"}, {"frequency_cm-1": 176, "symmetry": "E", "relative_intensity": null, "raman_active": true, "kinetic_energy": "Te 50%, Ir 40%", "motion": "stretches Ir–Te"}, {"frequency_cm-1": 181, "symmetry": "T", "relative_intensity": 1, "raman_active": true, "kinetic_energy": "Te 78%", "motion": "stretches Ir–Te"}, {"frequency_cm-1": 182, "symmetry": "T", "relative_intensity": 100, "raman_active": true, "kinetic_energy": "Te 51%, Ir 44%", "motion": "stretches Ir–Te"}]}, "structure": {"cell": {"a": 6.568}, "sites": [["Bi", "4a", 0.3688, 0.3688, 0.3688], ["Ir", "4a", 0.0067, 0.0067, 0.0067], ["Te", "4a", 0.6254, 0.6254, 0.6254]], "relaxed_in": "r²SCAN", "starting_structure": "a calculated one from the Alexandria database"}, "ground_state": {"method": "r²SCAN", "program": "dft", "energy_above_hull_meV_per_atom": 0, "magnetic_order": "none"}, "notes_on_the_results": {"notes": ["The Born charges, as means over directions and each element's atoms, are 3.72 for Bi, −4.96 for Ir and 1.24 for Te. A line's dipole needn't follow from the mean Born charges, since their principal values run from −6.62 to −4.13 for Ir. A flat surface's strongest phonon polariton, at which the permittivity is −1, lies at 192 cm⁻¹.", "The remaining notes are on the crystal's structure and ground state.", "Without spin–orbit coupling, a narrow gap in r²SCAN of a compound of Sb, Te, Hg or Tl can be too wide as well as too narrow."]}, "run_times": {"this_property": ["r²SCAN DFPT Γ-point phonons, permittivity and Born charges with their ground state (12 atoms, 5×5×5 k-mesh, further k-points of its own for the field's response): 58 s on 16 vCPUs (AMD EPYC)."]}}